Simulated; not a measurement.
{"formula": "NiMn2Te3", "space_group": "P2_1/m", "property": "Bader charges", "method": {"name": "r²SCAN+rVV10, with Bader's analysis of the density", "program": "our DFT code", "known_error": "In our tests on over 100 crystals, our DFT code's and VASP's mean charges of an element differed by 0.01 e in the median, and by about 0.3 e at most, in perchlorates, where our DFT code's match a calculation with all the electrons."}, "notes": ["Sites are numbered by element in the order of the structure's list, and are given only where an element's atoms differ by 0.05 e or more.", "A Bader charge is not an oxidation state: in a salt it's usually smaller, and in an alloy it also counts how the atoms share the space.", "Our own script averages the atoms' charges, and gives any maximum of the density on a bond between two like atoms of a non-metal or metalloid to those atoms.", "Electrons between the atoms, as in an electride, count as an atom's unless the density has a maximum there.", "The values leave out spin–orbit coupling.", "The remaining notes are on the crystal's structure and ground state.", "r²SCAN+rVV10 can give a metal moments that are too large, or that the real one lacks, and can choose the wrong order.", "r²SCAN's large moments on Mn made several metals' volumes over 5% too large in our tests."], "values": {"mean_charges_e": {"Ni": -0.09, "Mn": 0.83, "Te": -0.53}, "charges_of_unlike_sites_e": {"Mn1": 0.86, "Mn2": 0.8, "Te1": -0.78, "Te2": -0.24, "Te3": -0.56}, "mean_basin_volumes_Å3": {"Ni": 12.8, "Mn": 13.7, "Te": 35.7}}, "structure": {"cell": {"a": 7.513, "b": 3.961, "c": 10.2, "beta": 103.74}, "sites": [["Ni", "2e", 0.0483, 0.25, 0.4308], ["Mn", "2e", 0.1735, 0.25, 0.6983], ["Mn", "2e", 0.6217, 0.25, 0.0859], ["Te", "2e", 0.5473, 0.25, 0.8141], ["Te", "2e", 0.7426, 0.25, 0.4971], ["Te", "2e", 0.9852, 0.25, 0.1756]], "relaxed_in": "r²SCAN+rVV10", "starting_structure": "a calculated one from the Open Quantum Materials Database"}, "ground_state": {"method": "r²SCAN+rVV10", "program": "our DFT code", "energy_above_hull_meV_per_atom": 38, "magnetic_order": "antiferromagnetic"}, "run_times": {"this_property": ["Our DFT code, r²SCAN+rVV10 single point with Bader charges (24 atoms, 168 k-points, spin-polarised): 4.0 min on 16 vCPUs (Intel Xeon)."]}}